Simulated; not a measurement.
{"formula": "SiH2Cl2", "space_group": "Fdd2", "property": "effective masses", "method": {"name": "r²SCAN+rVV10 without spin–orbit coupling or phonons, as the bare bands' conductivity masses, averaged over each edge's carriers at 300 K", "program": "The DFT code and BoltzTraP2 26.3.1", "known_error": "We have no test on crystals of molecules, whose masses depend strongly on the functional, and whose real carriers often hop as small polarons."}, "notes": ["A carrier's mass is the harmonic mean over directions.", "The distance to the next band is the least at one k-point, among the states within 0.1 eV of the edge.", "Coordinates of k are in the reciprocal axes of the conventional cell.", "The remaining notes are on the crystal's structure and ground state.", "In a crystal of molecules, the gap in r²SCAN+rVV10 was typically 35 to 45% narrower than by G₀W₀ in our tests."], "caution": "The crystal's structure or ground state is in some doubt; see the notes after the results.", "structure": {"cell": {"a": 12.234, "b": 14.804, "c": 4.488}, "sites": [["Si", "8a", 0, 0, 0], ["H", "16b", 0.0136, 0.083, 0.8247], ["Cl", "16b", 0.1144, 0.2348, 0.5145]], "relaxed_in": "r²SCAN+rVV10", "starting_structure": "a calculated one, made by putting other elements into a structure from the Materials Project or the Crystallography Open Database and relaxing it with the learned potential PET-OMat"}, "values": {"electron_mass_mₑ": 0.76, "electron_masses_by_direction_mₑ": {"along c": 0.5, "along a": 0.92, "along b": 1.2}, "electron_density_of_states_mass_mₑ": 1.2, "effective_density_of_conduction_states_at_300_K_per_cm3": 3.5e+19, "conduction_bottom_at": "near k = (0.58, 0, 0)", "distance_to_the_next_conduction_band_eV": 0.07, "hole_mass_mₑ": 1.7, "hole_masses_by_direction_mₑ": {"along c": 1.3, "along b": 1.6, "along a": 3.2}, "hole_density_of_states_mass_mₑ": 1.7, "effective_density_of_valence_states_at_300_K_per_cm3": 5.7e+19, "valence_top_at": "Γ", "distance_to_the_next_valence_band_eV": 0.37}, "ground_state": {"method": "r²SCAN+rVV10", "program": "dft", "energy_above_hull_meV_per_atom": 13, "magnetic_order": "none"}, "notes_on_the_results": {"notes": ["The remaining notes are on the crystal's structure and ground state.", "The crystal's relaxation moved far from the starting structure.", "The crystal lies 13 meV per atom above another structure of this formula, one from our own calculations in space group C2/c."]}, "run_times": {"this_property": ["r²SCAN+rVV10 single point with band energies, 5 runs (10 atoms, 48 k-points): from 6 s (bands at 70 k-points) to 12 s (bands at 320 k-points) on 16 vCPUs (Intel Xeon), summing to 47 s.", "r²SCAN+rVV10 single point with band energies (10 atoms, 48 k-points, bands at 4 k-points): 14 s on 4 vCPUs (Intel Xeon).", "BoltzTraP2, band interpolation and Boltzmann transport (10 atoms, 4 bands, 521 irreducible k-points): 19 s on 4 vCPUs (Intel Xeon).", "Together these used 15 vCPU-minutes."]}}